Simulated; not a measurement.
{"formula": "Co2Sn3", "space_group": "P6_3/mmc", "property": "Bader charges", "method": {"name": "r²SCAN, with Bader's analysis of the density", "program": "our DFT code", "known_error": "In our tests on over 100 crystals, our DFT code's and VASP's mean charges of an element differed by 0.01 e in the median, and by about 0.3 e at most, in perchlorates, where our DFT code's match a calculation with all the electrons."}, "notes": ["Sites are numbered by element in the order of the structure's list, and are given only where an element's atoms differ by 0.05 e or more.", "A Bader charge is not an oxidation state: in a salt it's usually smaller, and in an alloy it also counts how the atoms share the space.", "Our own script averages the atoms' charges, and gives any maximum of the density on a bond between two like atoms of a non-metal or metalloid to those atoms.", "Electrons between the atoms, as in an electride, count as an atom's unless the density has a maximum there.", "The values leave out spin–orbit coupling.", "The remaining notes are on the crystal's structure and ground state.", "r²SCAN puts the magnetic metals Cr, Fe and Co too low in energy beside many of their compounds, so one that has been made can seem unstable, most of all where that element is among its competing phases. r²SCAN puts grey tin, the reference for Sn, about 0.1 eV per atom too far below white tin, the metal (against the real difference in Mehl et al., arXiv:2010.07168). So a metal's formation energy can be about 0.1 eV too high for each Sn atom, as our fit to measured intermetallics also finds, with a wide scatter. That changes its energy above the hull only where elemental Sn is a competing phase.", "r²SCAN can give a metal moments that are too large, or that the real one lacks, and can choose the wrong order."], "values": {"mean_charges_e": {"Co": -0.35, "Sn": 0.23}, "charges_of_unlike_sites_e": {"Sn1": 0.34, "Sn2": 0.18}, "mean_basin_volumes_Å3": {"Co": 14.5, "Sn": 21.7}}, "structure": {"cell": {"a": 4.19, "c": 12.395}, "sites": [["Co", "4f", "1/3", "2/3", 0.1556], ["Sn", "2b", 0, 0, 0.25], ["Sn", "4f", "1/3", "2/3", 0.5701]], "relaxed_in": "r²SCAN", "starting_structure": "a calculated one from the Alexandria database"}, "ground_state": {"method": "r²SCAN", "program": "our DFT code", "energy_above_hull_meV_per_atom": 89, "magnetic_order": "antiferromagnetic"}, "run_times": {"this_property": ["Our DFT code, r²SCAN single point with Bader charges (10 atoms, 576 k-points, spin-polarised): 2.5 min on 4 vCPUs (AMD EPYC)."]}}